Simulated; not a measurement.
{"formula": "Sr2AgAuSb2", "space_group": "P-6m2", "property": "Mössbauer parameters", "of": {"nucleus": "197Au"}, "method": {"name": "r²SCAN+rVV10", "program": "dft", "known_error": "Those of linear gold(I) were 11 to 38% too small, and those of square-planar gold(III) up to 1.9 mm/s off, most of all where the measured one is near zero."}, "notes": ["Spin–orbit coupling is left out, which can move the gradients at and beside Au and Sb. In our tests it moved some heavy elements' by next to nothing, and Bi's in Bi₂Se₃ by over half.", "The line was fitted to shifts from −1.47 to +2.45 mm/s, so one outside that range may be further off."], "structure": {"cell": {"a": 4.728, "c": 8.628}, "sites": [["Sr", "2g", 0, 0, 0.251], ["Ag", "1c", "1/3", "2/3", 0], ["Au", "1f", "2/3", "1/3", 0.5], ["Sb", "1d", "1/3", "2/3", 0.5], ["Sb", "1e", "2/3", "1/3", 0]], "relaxed_in": "r²SCAN+rVV10", "starting_structure": "a calculated one from the Open Quantum Materials Database"}, "values": {"sites": {"Au": {"isomer_shift_mm_per_s": null, "quadrupole_splitting_mm_per_s": 4.03, "Vzz_1e21_V_per_m2": 38.0, "asymmetry": 0, "Vzz_axis": "along c"}}}, "ground_state": {"method": "r²SCAN+rVV10", "program": "dft", "energy_above_hull_meV_per_atom": 1, "magnetic_order": "none"}, "notes_on_the_results": {"notes": ["The parameters are for atoms at rest. Velocities are for the γ ray of 77.3 keV. The splitting has the sign of eQVzz, for the ground level's tabulated quadrupole moment Q of +547 mb (Stone, IAEA, INDC(NDS)-0833, 2021).", "At Au the isomer shift comes out as +2.89 mm/s.", "By Löwdin's projections in the DFT code, Au's d orbitals hold 9.69 electrons, and dxy + dx²−y² − (dxz + dyz)/2 − dz² is −0.06, with z along the axis of Vzz. These counts move charge from anions to cations, so they compare only between sites with like neighbours, and to about 0.03 electron. A positive imbalance makes Vzz more positive, but uneven p orbitals, which aren't counted, often outweigh it.", "The isomer shift is against a source in Pt, from the density at the nucleus by a straight line that is fitted to the measured shifts of 12 sites. It misses those by nearly a fifth of their range, so the shift isn't given as a value."]}, "run_times": {"this_property": ["r²SCAN+rVV10 single point with electric field gradients (6 atoms, 2,890 k-points): 2.2 min on 4 vCPUs (Intel Xeon).", "r²SCAN+rVV10 single point with electric field gradients on a coarser k-mesh as a check (6 atoms, 1,568 k-points): 27 s on 4 vCPUs (Intel Xeon).", "r²SCAN+rVV10 single point (6 atoms, 726 k-points): 28 s on 4 vCPUs (AMD EPYC).", "Together these used 12 vCPU-minutes."]}}